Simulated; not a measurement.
{"formula": "Ag3In4", "space_group": "P6/mmm", "property": "relaxed structure and formation energy", "method": {"name": "r²SCAN", "program": "dft", "known_error": "On alloys and other crystals with few anions or none in our tests, it missed measured formation enthalpies by 0.05 eV per atom and volumes by 1.5% on average. Its competing phases and elements may have used any of our builds. Put on one zero, their energies agreed within 0.13 meV per atom in nine of ten, but about one magnetic run in fifty ended in another state."}, "notes": ["A learned potential took the relaxation's first steps, and DFT finished it. No distortion of lower symmetry was looked for, except any that an order of spins or orbitals brings, so the crystal may be unstable against one.", "The hull is built from a list of measured and predicted phases of these elements, in the same method. Most of those were relaxed by a learned potential and then loosely by DFT, which in a few left the potential's cell as it was.", "In our tests the cohesive energies of 22 transition metals missed by 0.4 eV per atom on average, and a compound carries its elements' errors in proportion.", "The states at the Fermi level are averaged over about 0.1 eV.", "A label such as In1 counts that element's sites, in the structure's order.", "The formation energy is relative to fcc Ag and tetragonal In."], "structure": {"cell": {"a": 5.643, "c": 5.517}, "sites": [["Ag", "3f", 0.5, 0, 0], ["In", "2d", "1/3", "2/3", 0.5], ["In", "2e", 0, 0, 0.251]], "relaxed_in": "r²SCAN", "before_relaxation": {"source": "a calculated one from the Alexandria database", "space_group": "P6/mmm", "cell": {"a": 5.742, "c": 5.482}, "sites": [["Ag", "3f", 0.5, 0, 0], ["In", "2d", "1/3", "2/3", 0.5], ["In", "2e", 0, 0, 0.2502]]}}, "values": {"formation_energy_eV_per_atom": 0.033, "energy_above_hull_meV_per_atom": 96, "cohesive_energy_eV_per_atom": 2.57, "band_gap_eV": 0.0, "states_at_fermi_level_per_eV_per_atom": 0.36, "unenhanced_sommerfeld_coefficient_mJ_per_K2_per_mol_of_atoms": 0.85, "density_g_per_cm3": 8.54, "volume_Å3_per_atom": 21.73, "magnetic_order": "none", "dimensions_of_bonding": 3, "is_polar": false, "nearest_neighbours_Å": {"In–In": 2.75, "Ag–Ag": 2.82, "Ag–In": 3.14}, "neighbours": {"Ag": "4 Ag at 2.82 Å and 8 In (4 at 3.14 and 4 at 3.20 Å) [icosahedron]", "In1": "6 Ag at 3.20 Å and 9 In (3 at 3.26 and 6 at 3.54 Å)", "In2": "8 In (1 at 2.75, 1 at 2.77 and 6 at 3.54 Å, the nearest two 180° apart) and 6 Ag at 3.14 Å"}, "lowest_mixture_of_other_formulas": [{"formula": "AgIn2", "space_group": "Fm-3m", "share_of_atoms": 0.771, "formation_energy_eV_per_atom": -0.066, "structure_is_by_analogy": true}, {"formula": "Ag3In", "space_group": "Pmmn", "share_of_atoms": 0.229, "formation_energy_eV_per_atom": -0.054, "structure_is_by_analogy": true}], "energy_above_that_mixture_meV_per_atom": 96}, "notes_on_the_results": {"notes": ["Another structure of this formula, one from Alexandria in space group P-3, lies 33 meV per atom below the crystal. That structure has a formation energy of 0.000 eV per atom and 22.0 Å³ per atom, and is listed with 21 atoms in its primitive cell. On its own mesh of k-points, that structure's gap is zero in r²SCAN.", "The AgIn₂ in the mixture lies 19 meV per atom below a measured form, which is in space group I4/mcm (COD 1509415).", "No lower state came from starting with parallel spins."]}, "run_times": {"relaxation_and_ground_state": ["The learned potential PET-MAD, first guess at the structure, which DFT may not use (7 atoms): 11 s on 4 vCPUs (AMD EPYC).", "r²SCAN single point, 5 runs (7 atoms): from 8 s (294 k-points, light settings) to 14 s (294 k-points, spin-polarised, light settings) on 4 vCPUs (Intel Xeon), summing to 60 s.", "r²SCAN relaxation (7 atoms, 7×7×7 k-mesh, 8 steps): 22 s on 4 vCPUs (Intel Xeon).", "r²SCAN relaxation (7 atoms, 9×9×9 k-mesh, 6 steps): 13 s on 16 vCPUs (Intel Xeon).", "r²SCAN single point with band energies (7 atoms, 7×7×7 k-mesh, bands at 133 k-points): 19 s on 4 vCPUs (Intel Xeon).", "Together these used 11 vCPU-minutes."]}}